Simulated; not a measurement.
{"fragment": "BO", "formula": "BO", "face": "Al₃Ti(110)", "about": "Part of a survey of atoms and small clusters of C, B, Si and P, some with N or O, which a precursor or co-reactant might leave in the thermal atomic layer deposition of Al3Ti on itself. The slab was cut from the crystal at rev-vdW-DF2's lattice (a = 3.833, c = 8.610 Å), and is 8.1 Å thick, with its lowest 57% of atoms held and Al outermost. In rev-vdW-DF2 it had the lowest surface energy of 23 endings of 9 low-index faces that aren't polar, each in its smallest cell, at chemical potentials midway between those of the film's equilibria with its two neighbouring solids. In rev-vdW-DF2's tests of this slab with Cl, CO and an adatom, a finer k-mesh than the energies' moved an energy of adsorption by up to 0.03 eV (1.9%), a wider cell (where the site was the same) by 0.007 eV (0.5%), and more held layers by 0.07 eV (4.5%), where the percentages are of those energies' mean size.", "method": "Plane-wave PAW DFT. rev-vdW-DF2 made the structures and vibrations, from starts that learned potentials proposed, and r²SCAN+rVV10, optB88-vdW and RPBE are single points on those structures. optB88-vdW is close kin to rev-vdW-DF2, so their agreement shows little, and RPBE has no dispersion, so it binds large fragments too weakly. A star marks what is adsorbed. Each fragment is alone in its cell on a clean face, where a film that grows is crowded and rough. Energies are electronic, with no zero-point energy unless they say so. The slab is Al66Ti18, with its lowest 48 atoms held, in a cell of 1.40 nm² by 22.5 Å, with a dipole correction. Its k-mesh is 2×2 shifted for structures and 3×3 shifted for energies, which are extrapolated from a Gaussian smearing of 0.2 eV. Each energy had a search for lower electronic states. rev-vdW-DF2's also tested for a magnet, and the other methods have spin only where it found one. Free molecules and solids were relaxed in rev-vdW-DF2 too, in cells and meshes of their own, and each method has one cutoff for them and the slab. Atoms count as bonded within 1.22 times the sum of their covalent radii plus 0.1 Å, and hollows of different stacking aren't told apart. Wavenumbers are with the slab held still, so by the reduced mass the stretch of a bond to one of its atoms is too low, by up to about half where that atom is much the lighter.", "search": "The learned potential PET-MAD relaxed 40 starts, which were made by docking it at random sites. It then tried 16 changes to the lowest. Another learned potential relaxed 48 more starts. DFT relaxed 2 of the proposed structures.", "known_errors": ["Against 9 binding energies of H, O and small molecules on Ru, Rh and Ir, derived from measurements, the mean absolute error was 0.33 eV (29% of the mean size) in rev-vdW-DF2, 0.49 (43%) in r²SCAN+rVV10, 0.33 (29%) in optB88-vdW and 0.29 (25%) in RPBE. In rev-vdW-DF2, all of them were too strong. RPBE's error is mostly that of NH₃ and two alkanes, which it binds too weakly or not at all. In rev-vdW-DF2, 7 differences between them of over 0.2 eV (0.61 on average) were 25% off, and 100% had the right sign. So rev-vdW-DF2 missed our pass mark (0.2 eV and 25%, with differences under 50% off and 85% right in sign). Trends between faces are barely tested. No measured case had a halogen, a precursor or a large ligand, or was on Mo or a compound.", "No measured case had B, Si, P, a bare cluster or a C–C scission, and the error in an energy of formation grows with each atom.", "A random 75 early fragments were searched again, about three times as hard and from another seed. In rev-vdW-DF2 that found a state over 0.1 eV lower (3% of a mean formation energy) in 6 of them, by at most 0.8 eV. The larger ones among them had had about 50 to 65 starts on PET-MAD, where later ones have 112."], "formation_energy_eV": {"reaction": "BH3(g) + H2O(g) → BO* + 2.5 H2(g)", "rev-vdW-DF2": -1.94, "r²SCAN+rVV10": -1.88, "optB88-vdW": -1.94, "RPBE": -1.43, "range": "0.51 eV, 28% of their mean size (0.06 eV without RPBE)", "signs": "agree"}, "in_rev-vdW-DF2": {"bonded": "B to 2 Al and 1 Ti; O to 1 Al", "bonds_to_the_slab_Å": {"B1–Ti(s)": [2.15], "B1–Al(s)": [2.21, 2.58], "O2–Al(s)": [1.88]}, "own_bonds_Å": {"B1–O2": 1.32}, "bader_charge_e": -1.48, "bader_charges_e": {"B1": 0.19, "O2": -1.67}, "work_function_eV": {"clean": 4.3, "with_it": 4.42}, "d_band_centre_of_the_bonded_atoms_when_clean_eV": 1.23, "largest_move_of_a_slab_atom_Å": 0.44, "structure_Å": "B1 0.00 0.00 0.71; O2 -0.53 0.75 1.65; Ti(s) 0.58 -0.57 -1.28; Al(s) 1.90 1.54 -0.10; Al(s) -1.00 1.92 0.25"}, "run_times": ["a search for a fragment's poses with the learned potential PET-MAD (86 atoms): 131 s on 16 vCPUs (AMD EPYC).", "relaxations with a learned potential, and not DFT (86 atoms): 4 s on one shared H100.", "rev-vdW-DF2 relaxation of a slab, 3 runs (84 to 86 atoms): 22 to 87 s each on 16 vCPUs (AMD EPYC).", "rev-vdW-DF2 single point on a slab, with a search for lower electronic states, 3 runs (84 to 86 atoms): 23 to 285 s each on 16 vCPUs (AMD EPYC).", "r²SCAN+rVV10 single point on a slab, with a search for lower electronic states, 2 runs (84 to 86 atoms): 109 to 110 s each on 16 vCPUs (AMD EPYC).", "optB88-vdW single point on a slab, with a search for lower electronic states, 2 runs (84 to 86 atoms): 42 to 43 s each on 16 vCPUs (AMD EPYC).", "RPBE single point on a slab, with a search for lower electronic states, 2 runs (84 to 86 atoms): 31 to 33 s each on 16 vCPUs (AMD EPYC).", "rev-vdW-DF2 force constants of an adsorbate by finite differences in the DFT code (86 atoms): 121 s on 16 vCPUs (AMD EPYC)."]}